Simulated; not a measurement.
{"formula": "Pd", "space_group": "P6_3/mmc", "property": "orbital make-up of the electronic states", "method": {"name": "r²SCAN, with Löwdin's projections of the states", "program": "our DFT code", "known_error": "In our tests on 61 crystals, our DFT code and VASP agreed within 0.05 eV on a centre and 1 point on a share nine times in ten, but another choice of orbitals often changes a share by 10 to 60% of itself, and typically moves a centre by 0.1 eV, or by 0.3 for an early metal's d and 0.7 for a metal's p."}, "notes": ["Our DFT code projects the states on free atoms' orbitals, made orthogonal by Löwdin's method, and our own script averages over energy, so counts and shares are approximate.", "A shell's centre is the mean energy of the middle 80% of its filled states, over all its element's atoms, and its marks are the means around their 10% and 90% points. Its count includes its share of the bonds, so a formally empty shell has one too.", "Energies are from the Fermi level, and states are counted down to −12 eV. A shell may have gaps between its marks, so its centre is a mean and needn't be a level. Weight in a distant band can pull a mark far out, and the centre too.", "Densities of states are of both spins, and are converged to about 5%, except beside narrow peaks and in dips. Those at the Fermi level are averaged over about 0.1 eV, so beside a steep edge they take in its tail.", "The rest of the states lies in shells that aren't named, such as most elements' outer s, or in no orbital, as between the atoms. Most metals' empty p shells aren't projected on, so their neighbours' counts and shares take in part of that weight."], "caution": "The crystal's structure or ground state is in some doubt; see the notes after the results.", "structure": {"cell": {"a": 2.749, "c": 4.594}, "sites": [["Pd", "2c", "1/3", "2/3", 0.25]], "relaxed_in": "r²SCAN", "starting_structure": "a calculated one from the Open Quantum Materials Database"}, "values": {"filled_shells": {"Pd 4d": {"electrons_per_atom": 9.3, "centre_eV": -2.54, "lower_mark_eV": -4.6, "upper_mark_eV": -0.5}}, "states_at_the_fermi_level_per_eV_per_atom": 1.37, "mean_states_per_eV_per_atom_in_ranges_from_the_fermi_level": {"−1.5 to 0 eV": 1.81, "−0.3 to 0 eV": 1.83, "0 to 0.3 eV": 1.28, "0 to 1.5 eV": 0.47}, "shares_at_the_fermi_level_percent": {"Pd 4d": 94, "the rest": 6}, "states_at_the_fermi_level_per_eV_per_atom_of_its_element": {"Pd 4d": 1.29}}, "ground_state": {"method": "r²SCAN", "program": "our DFT code", "energy_above_hull_meV_per_atom": 33, "magnetic_order": "ferromagnetic"}, "notes_on_the_results": {"notes": ["Within 1.5 eV of the Fermi level the density of states, per eV and atom and averaged over about 0.1 eV, is highest (2.51) at −0.35 eV. Within 1.5 eV of the Fermi level it is lowest (0.22) at +0.70 eV.", "The remaining notes are on the crystal's structure and ground state.", "The crystal's relaxation began in space group Cmcm with 2 atoms in the primitive cell, and ended within 0.03 Å of the higher symmetry of space group P6_3/mmc.", "Another structure of this formula, a measured one (COD 9008478) in space group Fm-3m, lies 33 meV per atom below the crystal.", "DFT often gives a metal weak moments that the real one lacks, so this one's may not be real."]}, "run_times": {"this_property": ["Our DFT code, r²SCAN single point with density of states (2 atoms, 1,800 k-points, 10,206-point k-mesh for the density of states, spin-polarised): 44 s on 4 vCPUs (AMD EPYC)."]}}